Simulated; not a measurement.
{"formula": "CrO3", "space_group": "Ama2", "property": "refractive index and optical absorption", "method": {"name": "r²SCAN+rVV10 by independent particles, moved to HSE06's gap, without excitons, local fields, phonons or spin–orbit coupling", "program": "dft", "known_error": "In our tests on 54 crystals with direct gaps over 1.2 eV, it missed the refractive index measured below the gap by 3% on average, while Abbe numbers were about a quarter too high, and absorption near the edge was often only half the measured."}, "notes": ["Local fields would lower the index and the absorption most for light polarised perpendicular to its chains.", "The chromate ion also absorbs light below this gap, by an excitation within the ion, so the gap is no edge of absorption. The onsets and the Abbe number are then too high, and the index too low.", "The onsets share the error of HSE06's gap. We have no test on chromates, and in our tests on 35 oxides of other early transition metals with wide gaps, HSE06 lay 1.0 eV above the measured edge of absorption on average.", "Coordinates of k are in the reciprocal axes of the conventional cell.", "The remaining notes are on the crystal's structure and ground state.", "The gap in r²SCAN+rVV10 is typically 20 to 30% too narrow, by our tests."], "values": {"refractive_index_at_long_wavelengths": 2.21, "electronic_permittivity": 4.88, "refractive_index_at_589_nm": 2.33, "refractive_index_at_589_nm_by_polarisation": {"along a": 2.25, "along b": 2.38, "along c": 2.37}, "birefringence_at_long_wavelengths": 0.142, "birefringence_at_589_nm": 0.127, "abbe_number": 13, "onset_of_direct_absorption_at_1_per_μm_eV": 3.49, "onset_above_band_gap_eV": 0.08, "onset_of_direct_absorption_at_10_per_μm_eV": 3.74, "direct_absorption_at_589_nm_per_μm": 0, "efficiency_of_an_ideal_solar_cell_0.5_μm_thick_by_direct_absorption_percent": 1.3}, "measured": ["Measured on CrO3 (Ama2): refractive index 1.874 (film, at 564 nm).", "Measured on CrO3 (Ama2): refractive index 1.634 (film, at 193 nm).", "Measured on CrO3 (Ama2): refractive index 1.722 (film, at 248 nm)."], "structure": {"cell": {"a": 5.684, "b": 8.253, "c": 4.682}, "sites": [["Cr", "4b", 0.25, 0.1033, 0], ["O", "4a", 0, 0, 0.1158], ["O", "4b", 0.25, 0.1191, 0.6679], ["O", "4b", 0.25, 0.2778, 0.1312]], "relaxed_in": "r²SCAN+rVV10", "starting_structure": "a calculated one from the Materials Project"}, "ground_state": {"method": "r²SCAN+rVV10", "program": "dft", "energy_above_hull_meV_per_atom": 43, "magnetic_order": "none"}, "notes_on_the_results": {"notes": ["Every transition is moved up by 1.18 eV, which makes the least direct gap 3.49 eV, as in HSE06. The band gap in HSE06 is 3.41 eV, and without phonons nothing is absorbed between the two.", "The transition across r²SCAN+rVV10's least direct gap, at the zone-boundary point k = (0, 0.5, 0.5), is weak: its Kane energy 2|p|²/m is 0.18 eV, as a mean over polarisations (0.00 along a, 0.22 along b and 0.31 along c). The first transition at that point whose mean Kane energy is 1 eV or more lies 2.50 eV higher.", "The polarisations' onsets lie close together: their spread, from where one reaches 1 per μm to where all do, is 0.02 eV.", "Up to 10 eV, the mean ε₂, smoothed, has peaks of 5.4 at 4.2 eV, 9.2 at 5.0 eV, 5.5 at 6.6 eV and 5.2 at 9.0 eV."]}, "run_times": {"this_property": ["HSE06 single point with band energies (8 atoms, 90 k-points, bands at 2 k-points): 27 s on 16 vCPUs (AMD EPYC).", "r²SCAN+rVV10 single point with independent-particle optics, 2 runs (8 atoms, 144 k-points): 13 s (1 k-point for the optics, 23 empty bands) and 83 s (35 empty bands) on 4 vCPUs (AMD EPYC).", "Together these used 14 vCPU-minutes."]}}